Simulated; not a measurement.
{"series": "on α-cristobalite SiO₂(101) with 4.9 single silanols per nm²: first GaMe₃ binds at O–H and loses Me as CH₄; and in this step the radical R takes a hydrogen from the grafted group's Me", "what_changes": "the radical R", "about": "These values are gathered from the members' own records, and the series may have further members that aren't given here. A pair of members is compared in the methods that have both. The methods disagree on it if two put it in opposite orders, each by more than any stated margin, and it's otherwise too close to tell if one is within that margin. Signs are counted likewise. A percentage is null where the mean size is within the margin. Agreement between methods doesn't show that they're right.", "quantities": [{"quantity": "the barrier from the lowest earlier minimum on the surface to the saddle, in eV", "methods_and_checks": ["Plane-wave PAW DFT on slabs in VASP 6.6.1, with no zero-point terms. A learned potential proposed the structures, r²SCAN+rVV10 converged them, and any other method is a single point on those. This sort of step hasn't been checked against measurements. Where 17 of our saddles' energies from the gas were set against experiments, mostly for small molecules on silicon and metals, r²SCAN+rVV10 was off by 0.38 eV on average (70% of their mean size), and too low in 16. On the same structures the error was 0.30 eV (55%) in rev-vdW-DF2, 0.28 eV (51%) in RPBE. These checks, and any counts of repeated searches, are from calculations in our DFT code, another code. On our DFT code's structures for 81 cases, VASP's barriers and energies differed from that code's by a mean 0.016 eV in r²SCAN+rVV10 (1.4% of their mean size), by 0.009 eV or less in HSE06-D3(BJ) and RPBE (under 1%), and by 0.031 eV in rev-vdW-DF2 (3%). In the 38 quickest of 64 cases that were repeated whole, r²SCAN+rVV10's values differed by a median 0.013 eV (1%). But three of those searches ended with another path or site, and had values up to fourfold, or 1.5 eV, apart. RPBE has no dispersion term, so can put a state that dispersion binds, as it does a large adsorbed molecule, far too high. The methods' agreement is therefore also counted without it."], "members": [{"member": "H", "note": "Its radical was aimed by rule, with no wider search.", "r²SCAN+rVV10": 0.22, "HSE06-D3(BJ)": 0.35, "rev-vdW-DF2": 0.16, "RPBE": 0.24}, {"member": "NH₂", "note": "Its own record lists a doubt. Its radical was aimed by rule, with no wider search. It takes a hydrogen bond from an OH at the path's start, but not at its top saddle.", "r²SCAN+rVV10": 0.65, "HSE06-D3(BJ)": 0.68, "rev-vdW-DF2": 0.49, "RPBE": 0.53}, {"member": "O", "note": "Its radical was aimed by rule, with no wider search.", "r²SCAN+rVV10": 0.12, "HSE06-D3(BJ)": 0.17, "rev-vdW-DF2": 0.13, "RPBE": 0.15}, {"member": "OH", "note": "Its own record lists a doubt. Its radical was aimed by rule, with no wider search. It takes a hydrogen bond from an OH at the path's start, but not at its top saddle. Its saddle is very loose, or another motion's.", "r²SCAN+rVV10": 0.37, "HSE06-D3(BJ)": 0.34, "rev-vdW-DF2": 0.35, "RPBE": 0.2}], "agreement": {"margin": 0.03, "all methods but RPBE": {"on_each_member's_sign": {"agree": 4, "disagree": 0}, "on_each_pair's_order": {"agree": 4, "disagree": 0, "too_close_to_tell": 2}}, "all methods": {"on_each_member's_sign": {"agree": 4, "disagree": 0}, "on_each_pair's_order": {"agree": 4, "disagree": 1, "too_close_to_tell": 1}}, "HSE06-D3(BJ) against r²SCAN+rVV10": {"on_each_member's_sign": {"agree": 4, "disagree": 0}, "on_each_pair's_order": {"agree": 5, "disagree": 0, "too_close_to_tell": 1}, "mean_difference": 0.045, "mean_absolute_difference_as_percent_of_the_mean_size": 17.6, "mean_absolute_difference_in_changes_between_members_as_percent_of_their_mean_size": 28.7}, "rev-vdW-DF2 against r²SCAN+rVV10": {"on_each_member's_sign": {"agree": 4, "disagree": 0}, "on_each_pair's_order": {"agree": 5, "disagree": 0, "too_close_to_tell": 1}, "mean_difference": -0.0575, "mean_absolute_difference_as_percent_of_the_mean_size": 18.4, "mean_absolute_difference_in_changes_between_members_as_percent_of_their_mean_size": 31.6}, "RPBE against r²SCAN+rVV10": {"on_each_member's_sign": {"agree": 4, "disagree": 0}, "on_each_pair's_order": {"agree": 5, "disagree": 1}, "mean_difference": -0.06, "mean_absolute_difference_as_percent_of_the_mean_size": 25.0, "mean_absolute_difference_in_changes_between_members_as_percent_of_their_mean_size": 42.5}}}, {"quantity": "the largest rise on the whole way from the reactants to the products, any desorption included, in eV", "methods_and_checks": ["Plane-wave PAW DFT on slabs in VASP 6.6.1, with no zero-point terms. A learned potential proposed the structures, r²SCAN+rVV10 converged them, and any other method is a single point on those. This sort of step hasn't been checked against measurements. Where 17 of our saddles' energies from the gas were set against experiments, mostly for small molecules on silicon and metals, r²SCAN+rVV10 was off by 0.38 eV on average (70% of their mean size), and too low in 16. On the same structures the error was 0.30 eV (55%) in rev-vdW-DF2, 0.28 eV (51%) in RPBE. These checks, and any counts of repeated searches, are from calculations in our DFT code, another code. On our DFT code's structures for 81 cases, VASP's barriers and energies differed from that code's by a mean 0.016 eV in r²SCAN+rVV10 (1.4% of their mean size), by 0.009 eV or less in HSE06-D3(BJ) and RPBE (under 1%), and by 0.031 eV in rev-vdW-DF2 (3%). In the 38 quickest of 64 cases that were repeated whole, r²SCAN+rVV10's values differed by a median 0.013 eV (1%). But three of those searches ended with another path or site, and had values up to fourfold, or 1.5 eV, apart. RPBE has no dispersion term, so can put a state that dispersion binds, as it does a large adsorbed molecule, far too high. The methods' agreement is therefore also counted without it."], "members": [{"member": "H", "note": "Its radical was aimed by rule, with no wider search.", "r²SCAN+rVV10": 0.22, "HSE06-D3(BJ)": 0.35, "rev-vdW-DF2": 0.16, "RPBE": 0.28}, {"member": "NH₂", "note": "Its own record lists a doubt. Its radical was aimed by rule, with no wider search. It takes a hydrogen bond from an OH at the path's start, but not at its top saddle.", "r²SCAN+rVV10": 0.67, "HSE06-D3(BJ)": 0.68, "rev-vdW-DF2": 0.64, "RPBE": 0.53}, {"member": "O", "note": "Its radical was aimed by rule, with no wider search.", "r²SCAN+rVV10": 0.33, "HSE06-D3(BJ)": 0.28, "rev-vdW-DF2": 0.42, "RPBE": 0.22}, {"member": "OH", "note": "Its own record lists a doubt. Its radical was aimed by rule, with no wider search. It takes a hydrogen bond from an OH at the path's start, but not at its top saddle. Its saddle is very loose, or another motion's.", "r²SCAN+rVV10": 0.37, "HSE06-D3(BJ)": 0.34, "rev-vdW-DF2": 0.35, "RPBE": 0.2}], "agreement": {"margin": 0.03, "all methods but RPBE": {"on_each_member's_sign": {"agree": 4, "disagree": 0}, "on_each_pair's_order": {"agree": 3, "disagree": 2, "too_close_to_tell": 1}}, "all methods": {"on_each_member's_sign": {"agree": 4, "disagree": 0}, "on_each_pair's_order": {"agree": 3, "disagree": 3}}, "HSE06-D3(BJ) against r²SCAN+rVV10": {"on_each_member's_sign": {"agree": 4, "disagree": 0}, "on_each_pair's_order": {"agree": 4, "disagree": 1, "too_close_to_tell": 1}, "mean_difference": 0.015, "mean_absolute_difference_as_percent_of_the_mean_size": 13.8, "mean_absolute_difference_in_changes_between_members_as_percent_of_their_mean_size": 41.7}, "rev-vdW-DF2 against r²SCAN+rVV10": {"on_each_member's_sign": {"agree": 4, "disagree": 0}, "on_each_pair's_order": {"agree": 5, "disagree": 1}, "mean_difference": -0.005, "mean_absolute_difference_as_percent_of_the_mean_size": 12.6, "mean_absolute_difference_in_changes_between_members_as_percent_of_their_mean_size": 33.1}, "RPBE against r²SCAN+rVV10": {"on_each_member's_sign": {"agree": 4, "disagree": 0}, "on_each_pair's_order": {"agree": 3, "disagree": 2, "too_close_to_tell": 1}, "mean_difference": -0.09, "mean_absolute_difference_as_percent_of_the_mean_size": 30.2, "mean_absolute_difference_in_changes_between_members_as_percent_of_their_mean_size": 51.8}}}, {"quantity": "the saddle's energy from the gas, in eV", "methods_and_checks": ["Plane-wave PAW DFT on slabs in VASP 6.6.1, with no zero-point terms. A learned potential proposed the structures, r²SCAN+rVV10 converged them, and any other method is a single point on those. This sort of step hasn't been checked against measurements. Where 17 of our saddles' energies from the gas were set against experiments, mostly for small molecules on silicon and metals, r²SCAN+rVV10 was off by 0.38 eV on average (70% of their mean size), and too low in 16. On the same structures the error was 0.30 eV (55%) in rev-vdW-DF2, 0.28 eV (51%) in RPBE. These checks, and any counts of repeated searches, are from calculations in our DFT code, another code. On our DFT code's structures for 81 cases, VASP's barriers and energies differed from that code's by a mean 0.016 eV in r²SCAN+rVV10 (1.4% of their mean size), by 0.009 eV or less in HSE06-D3(BJ) and RPBE (under 1%), and by 0.031 eV in rev-vdW-DF2 (3%). In the 38 quickest of 64 cases that were repeated whole, r²SCAN+rVV10's values differed by a median 0.013 eV (1%). But three of those searches ended with another path or site, and had values up to fourfold, or 1.5 eV, apart. RPBE has no dispersion term, so can put a state that dispersion binds, as it does a large adsorbed molecule, far too high. The methods' agreement is therefore also counted without it."], "members": [{"member": "H", "note": "Its radical was aimed by rule, with no wider search.", "r²SCAN+rVV10": 0.2, "HSE06-D3(BJ)": 0.35, "rev-vdW-DF2": 0.14, "RPBE": 0.28}, {"member": "NH₂", "note": "Its own record lists a doubt. Its radical was aimed by rule, with no wider search. It takes a hydrogen bond from an OH at the path's start, but not at its top saddle.", "r²SCAN+rVV10": 0.09, "HSE06-D3(BJ)": 0.15, "rev-vdW-DF2": -0.03, "RPBE": 0.28}, {"member": "O", "note": "Its radical was aimed by rule, with no wider search.", "r²SCAN+rVV10": -0.29, "HSE06-D3(BJ)": -0.02, "rev-vdW-DF2": -0.41, "RPBE": -0.14}, {"member": "OH", "note": "Its own record lists a doubt. Its radical was aimed by rule, with no wider search. It takes a hydrogen bond from an OH at the path's start, but not at its top saddle. Its saddle is very loose, or another motion's.", "r²SCAN+rVV10": -0.23, "HSE06-D3(BJ)": -0.19, "rev-vdW-DF2": -0.27, "RPBE": -0.09}], "agreement": {"margin": 0.03, "all methods but RPBE": {"on_each_member's_sign": {"agree": 2, "disagree": 0, "too_close_to_tell": 2}, "on_each_pair's_order": {"agree": 5, "disagree": 1}}, "all methods": {"on_each_member's_sign": {"agree": 2, "disagree": 0, "too_close_to_tell": 2}, "on_each_pair's_order": {"agree": 4, "disagree": 1, "too_close_to_tell": 1}}, "HSE06-D3(BJ) against r²SCAN+rVV10": {"on_each_member's_sign": {"agree": 3, "disagree": 0, "too_close_to_tell": 1}, "on_each_pair's_order": {"agree": 5, "disagree": 1}, "mean_difference": 0.13, "mean_absolute_difference_as_percent_of_the_mean_size": 64.2, "mean_absolute_difference_in_changes_between_members_as_percent_of_their_mean_size": 43.6}, "rev-vdW-DF2 against r²SCAN+rVV10": {"on_each_member's_sign": {"agree": 3, "disagree": 0, "too_close_to_tell": 1}, "on_each_pair's_order": {"agree": 6, "disagree": 0}, "mean_difference": -0.085, "mean_absolute_difference_as_percent_of_the_mean_size": 42.0, "mean_absolute_difference_in_changes_between_members_as_percent_of_their_mean_size": 16.8}, "RPBE against r²SCAN+rVV10": {"on_each_member's_sign": {"agree": 4, "disagree": 0}, "on_each_pair's_order": {"agree": 5, "disagree": 0, "too_close_to_tell": 1}, "mean_difference": 0.14, "mean_absolute_difference_as_percent_of_the_mean_size": 69.1, "mean_absolute_difference_in_changes_between_members_as_percent_of_their_mean_size": 19.0}}}, {"quantity": "the adsorption energy, in eV", "methods_and_checks": ["Plane-wave PAW DFT on slabs in VASP 6.6.1, with no zero-point terms. A learned potential proposed the structures, r²SCAN+rVV10 converged them, and any other method is a single point on those. This sort of step hasn't been checked against measurements. Where 17 of our saddles' energies from the gas were set against experiments, mostly for small molecules on silicon and metals, r²SCAN+rVV10 was off by 0.38 eV on average (70% of their mean size), and too low in 16. On the same structures the error was 0.30 eV (55%) in rev-vdW-DF2, 0.28 eV (51%) in RPBE. These checks, and any counts of repeated searches, are from calculations in our DFT code, another code. On our DFT code's structures for 81 cases, VASP's barriers and energies differed from that code's by a mean 0.016 eV in r²SCAN+rVV10 (1.4% of their mean size), by 0.009 eV or less in HSE06-D3(BJ) and RPBE (under 1%), and by 0.031 eV in rev-vdW-DF2 (3%). In the 38 quickest of 64 cases that were repeated whole, r²SCAN+rVV10's values differed by a median 0.013 eV (1%). But three of those searches ended with another path or site, and had values up to fourfold, or 1.5 eV, apart. RPBE has no dispersion term, so can put a state that dispersion binds, as it does a large adsorbed molecule, far too high. The methods' agreement is therefore also counted without it."], "members": [{"member": "H", "note": "Its radical was aimed by rule, with no wider search.", "r²SCAN+rVV10": -0.02, "HSE06-D3(BJ)": 0.0, "rev-vdW-DF2": -0.02, "RPBE": 0.04}, {"member": "NH₂", "note": "Its own record lists a doubt. Its radical was aimed by rule, with no wider search. It takes a hydrogen bond from an OH at the path's start, but not at its top saddle.", "r²SCAN+rVV10": -0.55, "HSE06-D3(BJ)": -0.53, "rev-vdW-DF2": -0.52, "RPBE": -0.24}, {"member": "O", "note": "Its radical was aimed by rule, with no wider search.", "r²SCAN+rVV10": -0.41, "HSE06-D3(BJ)": -0.2, "rev-vdW-DF2": -0.54, "RPBE": -0.29}, {"member": "OH", "note": "Its own record lists a doubt. Its radical was aimed by rule, with no wider search. It takes a hydrogen bond from an OH at the path's start, but not at its top saddle.", "r²SCAN+rVV10": -0.6, "HSE06-D3(BJ)": -0.54, "rev-vdW-DF2": -0.62, "RPBE": -0.28}], "agreement": {"margin": 0.03, "all methods but RPBE": {"on_each_member's_sign": {"agree": 3, "disagree": 0, "too_close_to_tell": 1}, "on_each_pair's_order": {"agree": 4, "disagree": 0, "too_close_to_tell": 2}}, "all methods": {"on_each_member's_sign": {"agree": 3, "disagree": 0, "too_close_to_tell": 1}, "on_each_pair's_order": {"agree": 3, "disagree": 1, "too_close_to_tell": 2}}, "HSE06-D3(BJ) against r²SCAN+rVV10": {"on_each_member's_sign": {"agree": 3, "disagree": 0, "too_close_to_tell": 1}, "on_each_pair's_order": {"agree": 5, "disagree": 0, "too_close_to_tell": 1}, "mean_difference": 0.0775, "mean_absolute_difference_as_percent_of_the_mean_size": 19.6, "mean_absolute_difference_in_changes_between_members_as_percent_of_their_mean_size": 32.4}, "rev-vdW-DF2 against r²SCAN+rVV10": {"on_each_member's_sign": {"agree": 3, "disagree": 0, "too_close_to_tell": 1}, "on_each_pair's_order": {"agree": 5, "disagree": 0, "too_close_to_tell": 1}, "mean_difference": -0.03, "mean_absolute_difference_as_percent_of_the_mean_size": 11.4, "mean_absolute_difference_in_changes_between_members_as_percent_of_their_mean_size": 26.6}, "RPBE against r²SCAN+rVV10": {"on_each_member's_sign": {"agree": 3, "disagree": 0, "too_close_to_tell": 1}, "on_each_pair's_order": {"agree": 4, "disagree": 1, "too_close_to_tell": 1}, "mean_difference": 0.203, "mean_absolute_difference_as_percent_of_the_mean_size": 51.3, "mean_absolute_difference_in_changes_between_members_as_percent_of_their_mean_size": 51.6}}}, {"quantity": "the reaction energy, in eV", "methods_and_checks": ["Plane-wave PAW DFT on slabs in VASP 6.6.1, with no zero-point terms. A learned potential proposed the structures, r²SCAN+rVV10 converged them, and any other method is a single point on those. This sort of step hasn't been checked against measurements. Where 17 of our saddles' energies from the gas were set against experiments, mostly for small molecules on silicon and metals, r²SCAN+rVV10 was off by 0.38 eV on average (70% of their mean size), and too low in 16. On the same structures the error was 0.30 eV (55%) in rev-vdW-DF2, 0.28 eV (51%) in RPBE. These checks, and any counts of repeated searches, are from calculations in our DFT code, another code. On our DFT code's structures for 81 cases, VASP's barriers and energies differed from that code's by a mean 0.016 eV in r²SCAN+rVV10 (1.4% of their mean size), by 0.009 eV or less in HSE06-D3(BJ) and RPBE (under 1%), and by 0.031 eV in rev-vdW-DF2 (3%). In the 38 quickest of 64 cases that were repeated whole, r²SCAN+rVV10's values differed by a median 0.013 eV (1%). But three of those searches ended with another path or site, and had values up to fourfold, or 1.5 eV, apart. RPBE has no dispersion term, so can put a state that dispersion binds, as it does a large adsorbed molecule, far too high. The methods' agreement is therefore also counted without it."], "members": [{"member": "H", "note": "Its radical was aimed by rule, with no wider search.", "r²SCAN+rVV10": -0.15, "HSE06-D3(BJ)": 0.03, "rev-vdW-DF2": -0.16, "RPBE": -0.14}, {"member": "NH₂", "note": "Its own record lists a doubt. Its radical was aimed by rule, with no wider search. It takes a hydrogen bond from an OH at the path's start, but not at its top saddle.", "r²SCAN+rVV10": -0.3, "HSE06-D3(BJ)": -0.3, "rev-vdW-DF2": -0.32, "RPBE": -0.32}, {"member": "O", "note": "Its radical was aimed by rule, with no wider search.", "r²SCAN+rVV10": -0.2, "HSE06-D3(BJ)": -0.04, "rev-vdW-DF2": -0.13, "RPBE": -0.18}, {"member": "OH", "note": "Its own record lists a doubt. Its radical was aimed by rule, with no wider search. It takes a hydrogen bond from an OH at the path's start, but not at its top saddle.", "r²SCAN+rVV10": -0.76, "HSE06-D3(BJ)": -0.71, "rev-vdW-DF2": -0.82, "RPBE": -0.78}], "agreement": {"margin": 0.03, "all methods but RPBE": {"on_each_member's_sign": {"agree": 3, "disagree": 0, "too_close_to_tell": 1}, "on_each_pair's_order": {"agree": 5, "disagree": 0, "too_close_to_tell": 1}}, "all methods": {"on_each_member's_sign": {"agree": 3, "disagree": 0, "too_close_to_tell": 1}, "on_each_pair's_order": {"agree": 5, "disagree": 0, "too_close_to_tell": 1}}, "HSE06-D3(BJ) against r²SCAN+rVV10": {"on_each_member's_sign": {"agree": 3, "disagree": 0, "too_close_to_tell": 1}, "on_each_pair's_order": {"agree": 6, "disagree": 0}, "mean_difference": 0.0975, "mean_absolute_difference_as_percent_of_the_mean_size": 27.7, "mean_absolute_difference_in_changes_between_members_as_percent_of_their_mean_size": 33.7}, "rev-vdW-DF2 against r²SCAN+rVV10": {"on_each_member's_sign": {"agree": 4, "disagree": 0}, "on_each_pair's_order": {"agree": 5, "disagree": 0, "too_close_to_tell": 1}, "mean_difference": -0.005, "mean_absolute_difference_as_percent_of_the_mean_size": 11.3, "mean_absolute_difference_in_changes_between_members_as_percent_of_their_mean_size": 20.7}, "RPBE against r²SCAN+rVV10": {"on_each_member's_sign": {"agree": 4, "disagree": 0}, "on_each_pair's_order": {"agree": 6, "disagree": 0}, "mean_difference": -0.0025, "mean_absolute_difference_as_percent_of_the_mean_size": 5.0, "mean_absolute_difference_in_changes_between_members_as_percent_of_their_mean_size": 7.8}}}]}